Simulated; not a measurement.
{"formula": "K2TiSi3O9", "space_group": "P6_3/m", "property": "phonon spectrum", "method": {"name": "harmonic phonons by finite displacements in r²SCAN", "program": "Our DFT code for the forces and phonopy 4.13 for the interpolation, with our own scripts for the force constants and sums", "known_error": "In our tests of r²SCAN, 11 of 136 crystals with a measured structure had an imaginary mode, and in 7 crystals whose lowest mode was at 20i to 73i cm⁻¹, VASP's lay within 9 cm⁻¹ of it."}, "notes": ["The force constants are from frozen waves at 4 distinct wavevectors, on a superlattice that is at least 13 Å across.", "The LO–TO splitting is from Born charges and ε∞ found by perturbation theory in our DFT code with r²SCAN.", "The zone's boundary is listed only where a wave doubles the cell.", "The dispersion's lines are in the reciprocal axes of the conventional cell, and run from Γ up to the wave that doubles the primitive cell. A point with * is interpolated, which is least sure for the lowest branches, and can make a real mode imaginary. At ζ = 0 the longitudinal modes have their shift for that direction.", "A negative frequency is an imaginary one.", "The remaining notes are on the crystal's structure and ground state.", "In a wide-gap oxide of Ti, V, Nb, Ta, Mo or W, the gap in r²SCAN is typically 0 to 15% below the measured edge of absorption, by our tests."], "caution": "Some of these results are doubtful; see the notes after them.", "structure": {"cell": {"a": 6.772, "c": 9.965}, "sites": [["K", "4f", "1/3", "2/3", 0.0552], ["Ti", "2b", 0, 0, 0], ["Si", "6h", 0.3765, 0.126, 0.25], ["O", "6h", 0.4857, 0.4042, 0.25], ["O", "12i", 0.017, 0.7729, 0.6126]], "relaxed_in": "r²SCAN", "starting_structure": "a measured one from the Crystallography Open Database"}, "values": {"has_imaginary_modes": null, "highest_frequency_cm-1": 1166, "optical_frequencies_at_gamma_cm-1": [85, 85, 89, 89, 97, 106, 110, 110, 111, 115, 115, 117, 130, 130, 137, 138, 138, 164, 164, 174, 197, 200, 200, 200, 211, 211, 217, 217, 244, 244, 269, 280, 280, 308, 334, 339, 339, 347, 354, 360, 362, 362, 366, 366, 377, 381, 381, 384, 384, 430, 430, 461, 461, 474, 500, 511, 511, 541, 541, 558, 565, 578, 596, 627, 651, 730, 730, 731, 731, 922, 922, 922, 922, 951, 953, 959, 978, 978, 982, 982, 1016, 1016, 1018, 1020, 1020, 1065, 1166], "frequencies_at_zone_boundary_cm-1": {"M": [-11, 48, 70, 79, 90, 93, 96, 96, 104, 105, 107, 107, 108, 111, 120, 126, 129, 129, 151, 152, 158, 171, 179, 181, 188, 193, 199, 221, 224, 227, 238, 247, 261, 263, 265, 272, 289, 291, 297, 308, 340, 349, 354, 365, 371, 374, 376, 376, 381, 393, 414, 432, 455, 465, 467, 486, 488, 510, 528, 536, 547, 547, 550, 553, 562, 594, 618, 633, 717, 723, 746, 746, 900, 920, 922, 951, 951, 957, 978, 980, 983, 988, 1003, 1018, 1020, 1032, 1032, 1046, 1087, 1144], "L": [58, 58, 80, 80, 95, 95, 99, 99, 102, 102, 106, 106, 112, 112, 128, 128, 138, 138, 147, 147, 168, 168, 177, 177, 182, 182, 199, 199, 218, 218, 237, 237, 265, 265, 274, 274, 303, 303, 319, 319, 343, 343, 354, 354, 367, 367, 370, 370, 399, 399, 427, 427, 450, 450, 467, 467, 491, 491, 536, 536, 551, 551, 558, 558, 580, 580, 626, 626, 720, 720, 743, 743, 916, 916, 922, 922, 951, 951, 980, 980, 984, 984, 1017, 1017, 1028, 1028, 1038, 1038, 1122, 1122], "A": [68, 68, 68, 68, 95, 95, 95, 95, 97, 97, 114, 114, 126, 126, 126, 126, 126, 126, 145, 145, 145, 145, 186, 186, 203, 203, 203, 203, 215, 215, 240, 240, 240, 240, 306, 306, 306, 306, 336, 336, 360, 360, 360, 360, 372, 372, 389, 389, 389, 389, 406, 406, 441, 441, 441, 441, 485, 485, 530, 530, 530, 530, 562, 562, 589, 589, 641, 641, 730, 730, 730, 730, 922, 922, 922, 922, 952, 952, 980, 980, 980, 980, 1018, 1018, 1018, 1018, 1038, 1038, 1153, 1153]}, "dispersion_cm-1": {"(ζ, 0, 0)": {"ζ = 0": [0, 0, 0, 85, 85, 89, 89, 97, 106, 110, 110, 111, 115, 117, 130, 130, 137, 138, 138, 139, 164, 164, 174, 197, 200, 200, 200, 211, 211, 217, 217, 244, 246, 269, 280, 280, 308, 334, 339, 346, 347, 354, 360, 362, 366, 366, 377, 381, 381, 384, 384, 416, 430, 430, 461, 474, 500, 502, 511, 511, 541, 541, 558, 565, 578, 596, 627, 651, 730, 730, 731, 766, 922, 922, 922, 951, 953, 959, 978, 978, 982, 982, 982, 1016, 1016, 1018, 1020, 1065, 1086, 1166], "ζ = 1/4*": [42, 56, 56, 71, 85, 93, 93, 96, 104, 105, 110, 111, 117, 118, 122, 122, 127, 133, 137, 161, 163, 165, 167, 174, 187, 199, 205, 210, 219, 235, 239, 242, 249, 268, 276, 286, 291, 301, 308, 322, 340, 357, 361, 362, 365, 373, 379, 381, 381, 388, 404, 423, 446, 455, 460, 480, 500, 505, 510, 521, 544, 547, 555, 561, 571, 595, 627, 634, 724, 729, 734, 759, 911, 920, 923, 951, 952, 958, 978, 979, 983, 985, 992, 1013, 1016, 1025, 1034, 1055, 1088, 1154], "ζ = 1/2": [-11, 48, 70, 79, 90, 93, 96, 96, 104, 105, 107, 107, 108, 111, 120, 126, 129, 129, 151, 152, 158, 171, 179, 181, 188, 193, 199, 221, 224, 227, 238, 247, 261, 263, 265, 272, 289, 291, 297, 308, 340, 349, 354, 365, 371, 374, 376, 376, 381, 393, 414, 432, 455, 465, 467, 486, 488, 510, 528, 536, 547, 547, 550, 553, 562, 594, 618, 633, 717, 723, 746, 746, 900, 920, 922, 951, 951, 957, 978, 980, 983, 988, 1003, 1018, 1020, 1032, 1032, 1046, 1087, 1144]}, "(ζ, ζ, 0)": {"ζ = 0": [0, 0, 0, 85, 85, 89, 89, 97, 106, 110, 110, 111, 115, 117, 130, 130, 137, 138, 138, 139, 164, 164, 174, 197, 200, 200, 200, 211, 211, 217, 217, 244, 246, 269, 280, 280, 308, 334, 339, 346, 347, 354, 360, 362, 366, 366, 377, 381, 381, 384, 384, 416, 430, 430, 461, 474, 500, 502, 511, 511, 541, 541, 558, 565, 578, 596, 627, 651, 730, 730, 731, 766, 922, 922, 922, 951, 953, 959, 978, 978, 982, 982, 982, 1016, 1016, 1018, 1020, 1065, 1086, 1166], "ζ = 1/3*": [41, 41, 82, 82, 89, 90, 96, 100, 100, 100, 100, 105, 114, 116, 116, 116, 116, 151, 167, 167, 170, 170, 171, 171, 189, 189, 192, 203, 203, 244, 244, 253, 260, 260, 264, 266, 283, 297, 305, 305, 342, 342, 352, 355, 355, 382, 386, 386, 387, 387, 414, 445, 455, 455, 473, 493, 493, 515, 521, 521, 546, 548, 551, 551, 581, 581, 627, 627, 714, 729, 742, 742, 900, 918, 918, 951, 951, 957, 978, 978, 987, 987, 1015, 1015, 1019, 1034, 1040, 1040, 1081, 1142], "ζ = 1/2": [-11, 48, 70, 79, 90, 93, 96, 96, 104, 105, 107, 107, 108, 111, 120, 126, 129, 129, 151, 152, 158, 171, 179, 181, 188, 193, 199, 221, 224, 227, 238, 247, 261, 263, 265, 272, 289, 291, 297, 308, 340, 349, 354, 365, 371, 374, 376, 376, 381, 393, 414, 432, 455, 465, 467, 486, 488, 510, 528, 536, 547, 547, 550, 553, 562, 594, 618, 633, 717, 723, 746, 746, 900, 920, 922, 951, 951, 957, 978, 980, 983, 988, 1003, 1018, 1020, 1032, 1032, 1046, 1087, 1144]}, "(0, 0, ζ)": {"ζ = 0": [0, 0, 0, 85, 85, 89, 89, 97, 110, 110, 111, 115, 115, 117, 117, 130, 130, 137, 138, 138, 164, 164, 179, 197, 200, 200, 200, 211, 211, 217, 217, 244, 244, 269, 280, 280, 334, 339, 339, 347, 354, 360, 362, 362, 366, 366, 377, 381, 381, 384, 384, 430, 430, 433, 461, 461, 474, 500, 511, 511, 541, 541, 558, 565, 583, 596, 627, 651, 730, 730, 731, 731, 922, 922, 922, 922, 951, 953, 978, 978, 982, 982, 1016, 1016, 1018, 1020, 1020, 1065, 1133, 1166], "ζ = 1/4*": [32, 32, 65, 89, 89, 90, 90, 97, 103, 103, 108, 117, 119, 119, 119, 134, 134, 134, 134, 135, 153, 153, 176, 199, 204, 205, 205, 207, 207, 225, 225, 244, 244, 244, 286, 286, 330, 330, 336, 341, 358, 358, 364, 364, 366, 367, 383, 385, 385, 386, 386, 426, 432, 432, 453, 453, 477, 495, 519, 519, 538, 538, 559, 564, 585, 594, 632, 648, 730, 730, 731, 731, 922, 922, 922, 922, 951, 953, 979, 979, 982, 982, 1017, 1017, 1020, 1020, 1024, 1056, 1140, 1162], "ζ = 1/2": [68, 68, 68, 68, 95, 95, 95, 95, 97, 97, 114, 114, 126, 126, 126, 126, 126, 126, 145, 145, 145, 145, 186, 186, 203, 203, 203, 203, 215, 215, 240, 240, 240, 240, 306, 306, 306, 306, 336, 336, 360, 360, 360, 360, 372, 372, 389, 389, 389, 389, 406, 406, 441, 441, 441, 441, 485, 485, 530, 530, 530, 530, 562, 562, 589, 589, 641, 641, 730, 730, 730, 730, 922, 922, 922, 922, 952, 952, 980, 980, 980, 980, 1018, 1018, 1018, 1018, 1038, 1038, 1153, 1153]}}, "density_of_states": {"bin_width_cm-1": 100, "percent_of_modes": [9, 21, 12, 15, 8, 9, 2, 4, 0, 11, 7, 2], "percent_imaginary": "<0.1"}, "mean_frequency_cm-1": null, "zero_point_energy_meV_per_atom": null, "vibrational_entropy_J_per_K_mol_atoms": null, "isochoric_heat_capacity_J_per_K_mol_atoms": null}, "ground_state": {"method": "r²SCAN", "program": "our DFT code", "energy_above_hull_meV_per_atom": 0, "magnetic_order": "none"}, "notes_on_the_results": {"notes": ["It isn't settled whether any mode is imaginary. The lowest calculated mode is 11i cm⁻¹ at M. That mode's stiffness is within the calculation's noise of zero. It has 75% of its kinetic energy on O and 15% on Ti. O moves furthest.", "The optical frequencies at Γ are without the shift of the longitudinal modes, which takes none above the highest.", "The sums over the modes don't count as values, since they need every mode to be real, which is in doubt. With every imaginary mode taken as a real one of the same size, the sums over the zone give a mean frequency of 452 cm⁻¹, a zero-point energy of 84.1 meV per atom, and at 298 K an entropy of 18.4 and a heat capacity of 17.0 J/(K·mol of atoms). The lowest gap in the spectrum runs from 596 to 618 cm⁻¹."]}, "run_times": {"this_property": ["Our DFT code, r²SCAN single point (30 atoms, 48 k-points): 21 s on 4 vCPUs (AMD EPYC).", "Our DFT code, r²SCAN single point, 76 runs: from 13 s (30 atoms, 48 k-points) to 41 s (60 atoms, 24 k-points) on 16 vCPUs, summing to 34 min.", "Our DFT code, r²SCAN DFPT permittivity and Born charges with their ground state (30 atoms, 48 k-points, further k-points of its own for the field's response): 22 s on 16 vCPUs (AMD EPYC).", "phonopy, phonon spectrum and thermal properties from given force constants (30 atoms): 8 s on 4 vCPUs (AMD EPYC).", "phonopy, phonon density of states from given force constants (30 atoms): 4 s on 4 vCPUs (AMD EPYC).", "phonopy, phonon dispersion from given force constants (30 atoms): 2 s on 4 vCPUs (AMD EPYC).", "Together these used 9.3 vCPU-hours."]}}